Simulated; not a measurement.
{"formula": "SrCaAs2", "space_group": "P-62m", "property": "Seebeck coefficient against doping and temperature", "of": {"carriers": "electrons"}, "method": {"name": "Boltzmann equation at a constant relaxation time, on r²SCAN's bands with spin–orbit coupling and without rVV10", "program": "The DFT code and BoltzTraP2 26.3.1", "known_error": "In our tests on 18 doped crystals with gaps under 1 eV in r²SCAN, it missed 76 measured coefficients by 24 μV/K in the median, and nine in ten by under 100."}, "notes": ["BoltzTraP2 interpolated the bands from 393 k-points that symmetry leaves distinct, and misses further points near the edges by about 1 meV.", "Each mass is that of one parabolic band with as many electrons and the same conductivity or Seebeck coefficient. Those are of the electrons alone, and count the undoped crystal's own among them.", "While one sign of carrier conducts, the coefficient depends on how the relaxation time changes with energy, and not on its length. The second set of values has scattering in proportion to the density of states, which in doped crystals missed measurements by more, nearly always falling short, and sometimes had the wrong sign.", "The highest power factor is sought among the dopings of 10¹⁷ to 10²¹ per cm³ that give the coefficient the carriers' own sign, and leave the Fermi level within 0.5 eV of the gap.", "Doping only moves the Fermi level in the static crystal's bands, which is crude at 10²¹ per cm³. Phonon drag and polarons are left out, and whether the crystal can be so doped or so heated isn't calculated."], "caution": "Some of these results are doubtful; see the notes after them.", "values": {"net_doping_per_cm3": [1e+18, 1e+19, 1e+20, 1e+21], "seebeck_coefficient_microvolt_per_K": {"300 K": [-589, -408, -210, -32], "600 K": [-244, -352, -255, -64], "900 K": [-187, -220, -263, -91]}, "seebeck_coefficient_with_scattering_by_density_of_states_microvolt_per_K": {"300 K": [-468, -379, -205, -17], "600 K": [51, -143, -245, -51], "900 K": [-16, -52, -215, -78]}, "seebeck_coefficient_by_axis_microvolt_per_K": {"a": {"300 K": [-213, -366, -188, -33], "600 K": [323, 259, -208, -54], "900 K": [277, 275, 76, -84]}, "c": {"300 K": [-598, -408, -211, -32], "600 K": [-361, -396, -256, -64], "900 K": [-286, -300, -273, -91]}}, "conductivity_over_relaxation_time_1e18_per_ohm_m_s": {"300 K": [0.1, 1.0, 9.9, 89], "600 K": [0.87, 1.4, 9.6, 87], "900 K": [3.4, 3.8, 10, 84]}, "conductivity_over_relaxation_time_by_axis_1e18_per_ohm_m_s": {"a": {"300 K": [0.0036, 0.026, 0.22, 2.3], "600 K": [0.22, 0.14, 0.22, 2.0], "900 K": [0.91, 0.79, 0.43, 1.8]}, "c": {"300 K": [0.3, 2.9, 29, 260], "600 K": [2.2, 3.8, 28, 260], "900 K": [8.5, 9.7, 29, 250]}}, "undoped_seebeck_coefficient_microvolt_per_K": {"300 K": -316, "600 K": -220, "900 K": -183}, "undoped_seebeck_coefficient_with_scattering_by_density_of_states_microvolt_per_K": {"300 K": 269, "600 K": 71, "900 K": -12}, "undoped_seebeck_coefficient_by_axis_microvolt_per_K": {"a": {"300 K": 501, "600 K": 323, "900 K": 277}, "c": {"300 K": -521, "600 K": -347, "900 K": -284}}, "undoped_conductivity_over_relaxation_time_1e18_per_ohm_m_s": {"300 K": 0.023, "600 K": 0.84, "900 K": 3.4}, "undoped_conductivity_over_relaxation_time_by_axis_1e18_per_ohm_m_s": {"a": {"300 K": 0.0068, "600 K": 0.24, "900 K": 0.92}, "c": {"300 K": 0.055, "600 K": 2.0, "900 K": 8.4}}, "undoped_carriers_of_each_sign_per_cm3": {"300 K": 1.5e+17, "600 K": 5.9e+18, "900 K": 2.6e+19}, "fermi_level_above_the_conduction_band_bottom_eV": {"300 K": [-0.11, -0.05, 0.01, 0.2], "600 K": [-0.18, -0.15, -0.03, 0.2], "900 K": [-0.2, -0.19, -0.09, 0.19]}, "conductivity_mass_in_electron_masses": {"300 K": [0.28, 0.28, 0.28, 0.32], "600 K": [0.29, 0.29, 0.3, 0.32], "900 K": [0.31, 0.31, 0.31, 0.33]}, "seebeck_mass_in_electron_masses": {"300 K": [2.4, 2.4, 2.3, 1.1], "600 K": [1.7, 1.7, 1.7, 1.1], "900 K": [1.4, 1.4, 1.4, 1.1]}, "highest_power_factor_over_relaxation_time_1e10_W_per_m_K2_s": {"300 K": 45, "600 K": 73, "900 K": 98}, "doping_at_that_power_factor_per_cm3": {"300 K": 1e+20, "600 K": 2e+20, "900 K": 4e+20}, "seebeck_coefficient_at_that_power_factor_microvolt_per_K": {"300 K": -177, "600 K": -179, "900 K": -171}, "gap_of_these_bands_eV": 0.27}, "structure": {"cell": {"a": 8.027, "c": 6.083}, "sites": [["Sr", "3f", 0.3544, 0, 0], ["Ca", "3g", 0.6856, 0, 0.5], ["As", "2e", 0, 0, 0.2118], ["As", "4h", "1/3", "2/3", 0.2946]], "relaxed_in": "r²SCAN+rVV10", "starting_structure": "a calculated one, made by putting other elements into a structure from the Materials Project or the Crystallography Open Database and relaxing it with the learned potential PET-OMat"}, "ground_state": {"method": "r²SCAN+rVV10", "program": "dft", "energy_above_hull_meV_per_atom": 9, "magnetic_order": "none"}, "notes_on_the_results": {"notes": ["The undoped crystal's own electrons and holes change the coefficient by 10 μV/K or more up to 10¹⁸ per cm³ at 300 K, up to 10¹⁹ at 600 K and up to 10²⁰ at 900 K, and the second set's often at heavier doping and lower temperature too. Those values hang on the gap, and on giving electrons and holes the same relaxation time. r²SCAN usually makes a gap too narrow. HSE06 gives these bands a gap of 0.57 eV.", "The bands have a gap of 0.27 eV, against a gap of 0.35 eV without spin–orbit coupling.", "Within 0.3 eV of their bottom, the conduction bands have minima at A (one valley, shared by 2 bands). Valleys with a barrier of under 15 meV between them count as one.", "The undoped values hang on the gap, and the coefficient above all on the assumption that electrons and holes have the same relaxation time. At 300 and 600 K the two sets disagree even in its sign, so the bands alone don't settle it.", "The values without an axis are for grains of all orientations side by side. It can conduct under 5% as well in the plane of a and b as it does at best, so the coefficient there is of little use, and a few carriers of the other sign can set it.", "The remaining notes are on the crystal's structure and ground state.", "The crystal lies 9 meV per atom above another structure of this formula, one from our own calculations in space group P6_3/mmc.", "In r²SCAN+rVV10, a gap as narrow as this crystal's is often half the real one, or less."]}, "run_times": {"this_property": ["r²SCAN single point, 2 runs (12 atoms): 14 s (36 k-points) and 25 s (150 k-points) on 4 vCPUs (AMD EPYC).", "r²SCAN single point with band energies (12 atoms, 80 k-points, bands at 64 k-points): 14 s on 16 vCPUs (AMD EPYC).", "r²SCAN single point with band energies, 2 runs (12 atoms, 80 k-points): 29 s (bands at 22 k-points) and 29 s (bands at 21 k-points) on 4 vCPUs (AMD EPYC).", "r²SCAN+SOC single point with band energies, 4 runs (12 atoms, 80 k-points): from 33 s (bands at 20 k-points) to 2.9 min (bands at 241 k-points) on 16 vCPUs (AMD EPYC), summing to 5.2 min.", "BoltzTraP2, band interpolation and Boltzmann transport (12 atoms, 18 bands, 393 irreducible k-points): 10 s on 4 vCPUs (AMD EPYC).", "BoltzTraP2, band interpolation and search for valleys (12 atoms, 18 bands, 393 irreducible k-points): 8 s on 4 vCPUs (AMD EPYC).", "Together these used 95 vCPU-minutes."]}}